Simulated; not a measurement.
{"formula": "PrAl3Br12", "space_group": "P3_121", "property": "point defect", "of": {"defect": "Al vacancy", "site_is_one_of": [["Al", "3b", 0.8938, 0, "5/6"], ["Al", "6c", 0.3114, 0.6807, 0.6086]]}, "method": {"name": "r²SCAN+rVV10 supercell at one k-point, searched from several starting structures in PBEsol, corrected for its size, and set against HSE06's band edges", "program": "VASP 6.6.1, with our DFT code for the band edges and the permittivity, and pydefect 0.10.1 for the correction"}, "notes": ["Charges from +1 to −3 were calculated, in a supercell of 48 atoms whose images lie 10.3 Å apart. There, at one mean-value k-point, away from Γ, VASP relaxed 30 defect structures with PBEsol, and then, with r²SCAN+rVV10, the best at each charge that the defect held. A relaxation stops, often at its first step in the second functional, once it is predicted to gain under 4 meV more in the first or 8 meV in the second, and that gain is counted. One that runs out of steps may have up to 50 meV left. The size correction (after Kumagai and Oba) uses a static permittivity taken as 4.2 to 4.4 by axis. In our DFT code's perturbation theory with r²SCAN a polar vibration is too near zero in frequency to fix the permittivity, and that vibration is taken as real and very soft.", "The remaining notes are on the crystal's structure and ground state.", "Pr is calculated as trivalent, with its 4f electrons held in the core, so their moment and levels are left out. Its PAW file is pslibrary's, regenerated with an added f projector that was set by agreement with VASP.", "The gap in r²SCAN+rVV10 is usually too narrow, but the 4f levels that are left out, above all Pr's and Tb's, can really lie inside a wide gap, and make the real one narrower still."], "caution": "Some of these results are doubtful; see the notes after them.", "structure": {"cell": {"a": 10.29, "c": 18.38}, "sites": [["Pr", "3a", 0.2744, 0, "1/3"], ["Al", "3b", 0.8938, 0, "5/6"], ["Al", "6c", 0.3114, 0.6807, 0.6086], ["Br", "6c", 0.0309, 0.7829, 0.0637], ["Br", "6c", 0.0755, 0.8744, 0.4709], ["Br", "6c", 0.0793, 0.5065, 0.5526], ["Br", "6c", 0.116, 0.417, 0.9798], ["Br", "6c", 0.2131, 0.4968, 0.2027], ["Br", "6c", 0.2372, 0.6998, 0.3777]], "relaxed_in": "r²SCAN+rVV10", "starting_structure": "a calculated one from the Materials Project"}, "values": {"stable_charges": null, "transition_levels": null, "formation_energy_with_fermi_level_at_valence_band_top_eV": null, "formation_energy_with_fermi_level_in_mid_gap_eV": null}, "ground_state": {"method": "r²SCAN+rVV10", "program": "our DFT code", "energy_above_hull_meV_per_atom": 12, "magnetic_order_without_4f_moments": "none"}, "notes_on_the_results": {"notes": ["The band edges are HSE06's, by our DFT code, 4.6 eV apart. Aligned by the mean electrostatic potential, HSE06's valence-band top lies 0.49 eV below r²SCAN+rVV10's, and its conduction-band bottom 0.30 eV above r²SCAN+rVV10's, whose gap is 3.82 eV with the supercell's settings. The 4f electrons of Pr are held in the core, so any band edge, level or trapping that they would bring is left out. Unless it is said below, a deep level stays put while those edges move, so its depth changes by that edge's shift.", "The defect's levels aren't settled, since at a charge of +1, −2 and −3 the whole cell rearranged. Started from the same rearrangement, the perfect supercell gains nothing that matters in PBEsol, so the rearrangement is the defect's own, and reaches too far for this cell.", "The study goes on without counting those runs of the defect, so none of the numbers below is settled. That leaves no calculated state at a charge of −2 and −3, though one there may be stable. It may lie far lower, so any formation energy below may be far too high, and any charge beyond those that were calculated is a guess. As the Fermi level rises through the gap, the defect's charge goes from +1 to 0, then −1. (+1/0) lies 0.39 eV above the valence-band top and 4.22 eV below the conduction-band bottom. (0/−1) lies 1.30 eV above the valence-band top and 3.31 eV below the conduction-band bottom.", "At a charge of −1, one Br atom nearby moves 2.2 Å, into the empty site, and then has 2 Br at 2.48 to 2.68 Å, while one other Br atom moves 1.6 Å. At a charge of 0, with one unpaired electron and 86% of the atoms' spin on two Br, one Br atom nearby moves 2.3 Å, into the empty site, and then has 3 Br at 2.47 to 2.88 Å, while one other Br atom moves 1.5 Å. At a charge of +1, one Br atom nearby moves 2.5 Å, into the empty site, and then has 4 Br at 2.49 to 2.80 Å, while 2 other Br atoms move 1.4 to 1.5 Å.", "Formation energy, not settled: 3.58 eV with the Fermi level in mid-gap (4.19 eV at the valence-band top and 1.27 eV at the conduction-band bottom), under the conditions of growth that favour the defect most, with a chemical potential, counted from the element at 0 K, of −1.74 eV for Al, in equilibrium with Br₂ gas at 1000 K and 1 bar and solid AlBr₃ (structure by analogy). Under the conditions that favour it least, it costs 1.74 eV more. These energies put the crystal 12 meV per atom above its competing phases of other formulas, which is within the functional's error, so it is taken as level with them, which narrows the chemical potentials' range or fixes them.", "At a charge of 0 the defect can capture an electron from the conduction-band bottom, which frees 3.31 eV. Its luminescence isn't settled, since its levels aren't, so these numbers are only for information. The atoms then move, by 15.1 amu^½ Å in mass-weighted distance, and give 1.03 eV to phonons, so the emission peaks at 2.28 eV. Of that relaxation, 0.18 eV is the correction for the cell's size, mostly for the ions' polarisation beyond it. The motion and its forces are only those within the cell. By the forces that set off that motion, the phonons' mean energy is 21 meV, and so the Huang–Rhys factor is 50. That makes the band 0.34 eV wide at half its height in the cold, and 0.56 eV at 300 K. The two states' parabolas cross 1.3 eV up, which is the classical barrier to capture without light. Any error in HSE06's gap passes into these energies.", "At a charge of +1, 0, −1, −2 and −3 at least one starting structure didn't settle, or rearranged the whole cell, and is left out. It didn't settle on every site, so a lower one may have been missed. At a charge of −1 or above, the vacancy's holes can bond the anions around it in many ways. So further starting structures brought those anions together, or moved one towards the empty site. The most promising new structures, if any, were also relaxed in r²SCAN+rVV10, and count where it finds them clearly lower. A still lower one isn't ruled out.", "These further numbers aren't settled. States at a charge of +1, −2 and −3 aren't counted, since the whole cell rearranged. If they are counted, then by r²SCAN+rVV10's own states, at +1, 0, −1, −2 and −3, (+1/0) lies 1.04 eV above the valence-band top, (−1/−2) lies 2.25 eV below the conduction-band bottom and (−2/−3) lies 1.84 eV below the conduction-band bottom.", "No charge more positive than +1 was calculated, though one was stable low in the gap for most such vacancies that we took further, so a level may be missing. At a charge of 0 and +1 it has in effect become Br on Al's site beside a vacancy of Br. No barrier to that change was calculated, so a plain vacancy may persist, with other levels. Only the nearest neighbours are listed, so longer bonds may be left out."], "on_the_method": {"known_error": "This sort of defect wasn't checked systematically, but donors' levels deeper than 0.1 eV were 0.4 eV from measured ones on average, and anion vacancies' 0.6 eV; formation energies were 0.5 eV off for Schottky and Frenkel pairs, nearly all in halides, and a like calculation of neutral oxygen vacancies was 0.8 eV off."}}, "run_times": {"this_property": ["Our DFT code, r²SCAN single point (48 atoms, 9 k-points): 52 s on 4 vCPUs (Intel Xeon).", "Our DFT code, r²SCAN single point (48 atoms, 36 k-points): 33 s on 16 vCPUs (Intel Xeon).", "Our DFT code, r²SCAN single point with band energies, 3 runs (48 atoms): from 16 s (18 k-points, bands at 4 k-points) to 82 s (9 k-points, bands at 17 k-points) on 16 vCPUs, summing to 2.5 min.", "Our DFT code, HSE06 single point with band energies (48 atoms, 4 k-points, bands at 1 k-point): 4.3 min on 32 vCPUs (Intel Xeon).", "Our DFT code, r²SCAN DFPT Γ-point phonons, permittivity and Born charges with their ground state (48 atoms, 9 k-points, 16-point k-mesh for the field's response in a reduced basis): 18 min on 32 vCPUs (AMD EPYC).", "pydefect, finite-size charge corrections, 34 runs: 1 to 4 s each on 4 vCPUs, summing to 77 s.", "Its runs, timed or not, include those on the perfect crystal, and any on an element, but not those behind its hull of competing phases."]}}